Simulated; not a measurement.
{"series": "Core levels of the products of the adsorption of AlMe3 on amorphous SiO₂", "what_changes": "how the surface is ended", "about": "These values are gathered from the members' own records, and the series may have further members that aren't given here. A pair of members is compared in the methods that have both. The methods disagree on it if two put it in opposite orders, each by more than any stated margin, and it's otherwise too close to tell if one is within that margin. Signs are counted likewise. A percentage is null where the mean size is within the margin. Agreement between methods doesn't show that they're right.", "quantities": [{"quantity": "Al 2p3/2 binding energy from the clean face's vacuum level, in eV", "methods_and_checks": ["Plane-wave PAW DFT in VASP 6.6.1, as the difference of total energies with and without a core hole, corrected on a surface for the hole's periodic images. Each functional takes the same structure, which r²SCAN+rVV10 in our DFT code relaxed, mostly from a learned potential's proposal. Each element's binding energies are tied to one measured line, so the functionals' agreement on their size shows little, and it's their changes between members that test them. The runs have a frozen core, and on our test molecules r²SCAN's 2p shifts of Al, Si, P and S were on average 6 to 7% larger than all-electron PySCF's, by up to 0.6 eV, and some metals' were off by as large a share or more. A small shift whose initial- and final-state parts nearly cancel can be off by a larger one. A member with unlike atoms of an element gives the sort that its note names. Unless the quantity names an element, that atom can be of another element from one member to the next, as the one that binds comes first. Outside metals each face has its own zero, its vacuum level, so a change of binding energy between faces includes that of their potentials, and spectra wouldn't show it as it stands. Members can differ in their site and coverage, and their own records have the known errors."], "members": [{"member": "amorphous SiO₂ with 4.1 Si–CH₃ per nm²", "note": "2p3/2 of Al in C2H6Al, bonded to 2 C, and to O of the surface; its sort is unchecked against measurements", "r²SCAN": 79.23, "HSE06": 79.23, "PBEsol": 79.11}, {"member": "amorphous SiO₂ with 4.1 F per nm²", "note": "2p3/2 of Al in C2H6Al, bonded to 2 C, and to O and F of the surface; its sort is unchecked against measurements", "r²SCAN": 79.87, "HSE06": 79.85, "PBEsol": 79.74}, {"member": "amorphous SiO₂ with 4.1 OH per nm²", "note": "2p3/2 of Al in C2H6Al, bonded to 2 C, and to 2 O of the surface; its sort is unchecked against measurements", "r²SCAN": 79.1, "HSE06": 79.07, "PBEsol": 78.96}, {"member": "dried amorphous SiO₂, with strained, exposed Si and 1.4 free OH per nm²", "note": "2p3/2 of Al in C2H6Al, bonded to 2 C, and to 2 O of the surface; its sort is unchecked against measurements", "r²SCAN": 79.05, "HSE06": 79.02, "PBEsol": 78.93}], "agreement": {"margin": 0.1, "all methods": {"on_each_member's_sign": {"agree": 4, "disagree": 0}, "on_each_pair's_order": {"agree": 5, "disagree": 0, "too_close_to_tell": 1}}, "HSE06 against r²SCAN": {"on_each_member's_sign": {"agree": 4, "disagree": 0}, "on_each_pair's_order": {"agree": 5, "disagree": 0, "too_close_to_tell": 1}, "mean_difference": -0.02, "mean_absolute_difference_as_percent_of_the_mean_size": 0.0, "mean_absolute_difference_in_changes_between_members_as_percent_of_their_mean_size": 3.9}, "PBEsol against r²SCAN": {"on_each_member's_sign": {"agree": 4, "disagree": 0}, "on_each_pair's_order": {"agree": 5, "disagree": 0, "too_close_to_tell": 1}, "mean_difference": -0.128, "mean_absolute_difference_as_percent_of_the_mean_size": 0.2, "mean_absolute_difference_in_changes_between_members_as_percent_of_their_mean_size": 2.7}}}, {"quantity": "shift from free AlMe3's Al bonded to 3 C, in eV", "methods_and_checks": ["Plane-wave PAW DFT in VASP 6.6.1, as the difference of total energies with and without a core hole, corrected on a surface for the hole's periodic images. Each functional takes the same structure, which r²SCAN+rVV10 in our DFT code relaxed, mostly from a learned potential's proposal. Each element's binding energies are tied to one measured line, so the functionals' agreement on their size shows little, and it's their changes between members that test them. The runs have a frozen core, and on our test molecules r²SCAN's 2p shifts of Al, Si, P and S were on average 6 to 7% larger than all-electron PySCF's, by up to 0.6 eV, and some metals' were off by as large a share or more. A small shift whose initial- and final-state parts nearly cancel can be off by a larger one. A member with unlike atoms of an element gives the sort that its note names. Unless the quantity names an element, that atom can be of another element from one member to the next, as the one that binds comes first. Outside metals each face has its own zero, its vacuum level, so a change of binding energy between faces includes that of their potentials, and spectra wouldn't show it as it stands. Members can differ in their site and coverage, and their own records have the known errors."], "members": [{"member": "amorphous SiO₂ with 4.1 Si–CH₃ per nm²", "note": "2p3/2 of Al in C2H6Al, bonded to 2 C, and to O of the surface; counted from free AlMe3's Al bonded to 3 C; its sort is unchecked against measurements", "r²SCAN": -0.11, "HSE06": -0.08, "PBEsol": -0.2}, {"member": "amorphous SiO₂ with 4.1 F per nm²", "note": "2p3/2 of Al in C2H6Al, bonded to 2 C, and to O and F of the surface; counted from free AlMe3's Al bonded to 3 C; its sort is unchecked against measurements", "r²SCAN": 0.53, "HSE06": 0.55, "PBEsol": 0.42}, {"member": "amorphous SiO₂ with 4.1 OH per nm²", "note": "2p3/2 of Al in C2H6Al, bonded to 2 C, and to 2 O of the surface; counted from free AlMe3's Al bonded to 3 C; its sort is unchecked against measurements", "r²SCAN": -0.24, "HSE06": -0.24, "PBEsol": -0.36}, {"member": "dried amorphous SiO₂, with strained, exposed Si and 1.4 free OH per nm²", "note": "2p3/2 of Al in C2H6Al, bonded to 2 C, and to 2 O of the surface; counted from free AlMe3's Al bonded to 3 C; its sort is unchecked against measurements", "r²SCAN": -0.29, "HSE06": -0.28, "PBEsol": -0.39}], "agreement": {"margin": 0.1, "all methods": {"on_each_member's_sign": {"agree": 3, "disagree": 0, "too_close_to_tell": 1}, "on_each_pair's_order": {"agree": 5, "disagree": 0, "too_close_to_tell": 1}}, "HSE06 against r²SCAN": {"on_each_member's_sign": {"agree": 3, "disagree": 0, "too_close_to_tell": 1}, "on_each_pair's_order": {"agree": 5, "disagree": 0, "too_close_to_tell": 1}, "mean_difference": 0.015, "mean_absolute_difference_as_percent_of_the_mean_size": 5.1, "mean_absolute_difference_in_changes_between_members_as_percent_of_their_mean_size": 3.9}, "PBEsol against r²SCAN": {"on_each_member's_sign": {"agree": 4, "disagree": 0}, "on_each_pair's_order": {"agree": 5, "disagree": 0, "too_close_to_tell": 1}, "mean_difference": -0.105, "mean_absolute_difference_as_percent_of_the_mean_size": 35.9, "mean_absolute_difference_in_changes_between_members_as_percent_of_their_mean_size": 3.9}}}, {"quantity": "C 1s binding energy from the clean face's vacuum level, in eV", "methods_and_checks": ["Plane-wave PAW DFT in VASP 6.6.1, as the difference of total energies with and without a core hole, corrected on a surface for the hole's periodic images. Each functional takes the same structure, which r²SCAN+rVV10 in our DFT code relaxed, mostly from a learned potential's proposal. Each element's binding energies are tied to one measured line, so the functionals' agreement on their size shows little, and it's their changes between members that test them. The runs have a frozen core, and on our test molecules r²SCAN's 2p shifts of Al, Si, P and S were on average 6 to 7% larger than all-electron PySCF's, by up to 0.6 eV, and some metals' were off by as large a share or more. A small shift whose initial- and final-state parts nearly cancel can be off by a larger one. A member with unlike atoms of an element gives the sort that its note names. Unless the quantity names an element, that atom can be of another element from one member to the next, as the one that binds comes first. Outside metals each face has its own zero, its vacuum level, so a change of binding energy between faces includes that of their potentials, and spectra wouldn't show it as it stands. Members can differ in their site and coverage, and their own records have the known errors."], "members": [{"member": "amorphous SiO₂ with 4.1 Si–CH₃ per nm²", "note": "1s of C in CH3, bonded to 3 H, and to Si of the surface; its sort is unchecked against measurements", "r²SCAN": 289.29, "HSE06": 289.32, "PBEsol": 289.27}, {"member": "amorphous SiO₂ with 4.1 F per nm²", "note": "1s of C in CH3, bonded to 3 H, and to Si of the surface; its sort is unchecked against measurements", "r²SCAN": 290.48, "HSE06": 290.54, "PBEsol": 290.5}, {"member": "amorphous SiO₂ with 4.1 OH per nm²", "note": "1s of C in CH3, bonded to 3 H, and to Si of the surface; its sort is unchecked against measurements", "r²SCAN": 290.57, "HSE06": 290.62, "PBEsol": 290.6}, {"member": "dried amorphous SiO₂, with strained, exposed Si and 1.4 free OH per nm²", "note": "1s of C in CH3, bonded to 3 H, and to Si of the surface; its sort is unchecked against measurements", "r²SCAN": 290.44, "HSE06": 290.49, "PBEsol": 290.46}], "agreement": {"margin": 0.1, "all methods": {"on_each_member's_sign": {"agree": 4, "disagree": 0}, "on_each_pair's_order": {"agree": 4, "disagree": 0, "too_close_to_tell": 2}}, "HSE06 against r²SCAN": {"on_each_member's_sign": {"agree": 4, "disagree": 0}, "on_each_pair's_order": {"agree": 4, "disagree": 0, "too_close_to_tell": 2}, "mean_difference": 0.0475, "mean_absolute_difference_as_percent_of_the_mean_size": 0.0, "mean_absolute_difference_in_changes_between_members_as_percent_of_their_mean_size": 2.3}, "PBEsol against r²SCAN": {"on_each_member's_sign": {"agree": 4, "disagree": 0}, "on_each_pair's_order": {"agree": 4, "disagree": 0, "too_close_to_tell": 2}, "mean_difference": 0.0125, "mean_absolute_difference_as_percent_of_the_mean_size": 0.0, "mean_absolute_difference_in_changes_between_members_as_percent_of_their_mean_size": 3.9}}}, {"quantity": "shift from free AlMe3's C bonded to 3 H and Al, in eV", "methods_and_checks": ["Plane-wave PAW DFT in VASP 6.6.1, as the difference of total energies with and without a core hole, corrected on a surface for the hole's periodic images. Each functional takes the same structure, which r²SCAN+rVV10 in our DFT code relaxed, mostly from a learned potential's proposal. Each element's binding energies are tied to one measured line, so the functionals' agreement on their size shows little, and it's their changes between members that test them. The runs have a frozen core, and on our test molecules r²SCAN's 2p shifts of Al, Si, P and S were on average 6 to 7% larger than all-electron PySCF's, by up to 0.6 eV, and some metals' were off by as large a share or more. A small shift whose initial- and final-state parts nearly cancel can be off by a larger one. A member with unlike atoms of an element gives the sort that its note names. Unless the quantity names an element, that atom can be of another element from one member to the next, as the one that binds comes first. Outside metals each face has its own zero, its vacuum level, so a change of binding energy between faces includes that of their potentials, and spectra wouldn't show it as it stands. Members can differ in their site and coverage, and their own records have the known errors."], "members": [{"member": "amorphous SiO₂ with 4.1 Si–CH₃ per nm²", "note": "1s of C in CH3, bonded to 3 H, and to Si of the surface; counted from free AlMe3's C bonded to 3 H and Al; its sort is unchecked against measurements", "r²SCAN": -0.17, "HSE06": -0.16, "PBEsol": -0.27}, {"member": "amorphous SiO₂ with 4.1 F per nm²", "note": "1s of C in CH3, bonded to 3 H, and to Si of the surface; counted from free AlMe3's C bonded to 3 H and Al; its sort is unchecked against measurements", "r²SCAN": 1.02, "HSE06": 1.06, "PBEsol": 0.96}, {"member": "amorphous SiO₂ with 4.1 OH per nm²", "note": "1s of C in CH3, bonded to 3 H, and to Si of the surface; counted from free AlMe3's C bonded to 3 H and Al; its sort is unchecked against measurements", "r²SCAN": 1.11, "HSE06": 1.14, "PBEsol": 1.05}, {"member": "dried amorphous SiO₂, with strained, exposed Si and 1.4 free OH per nm²", "note": "1s of C in CH3, bonded to 3 H, and to Si of the surface; counted from free AlMe3's C bonded to 3 H and Al; its sort is unchecked against measurements", "r²SCAN": 0.98, "HSE06": 1.01, "PBEsol": 0.92}], "agreement": {"margin": 0.1, "all methods": {"on_each_member's_sign": {"agree": 4, "disagree": 0}, "on_each_pair's_order": {"agree": 4, "disagree": 0, "too_close_to_tell": 2}}, "HSE06 against r²SCAN": {"on_each_member's_sign": {"agree": 4, "disagree": 0}, "on_each_pair's_order": {"agree": 4, "disagree": 0, "too_close_to_tell": 2}, "mean_difference": 0.0275, "mean_absolute_difference_as_percent_of_the_mean_size": 3.4, "mean_absolute_difference_in_changes_between_members_as_percent_of_their_mean_size": 2.3}, "PBEsol against r²SCAN": {"on_each_member's_sign": {"agree": 4, "disagree": 0}, "on_each_pair's_order": {"agree": 4, "disagree": 0, "too_close_to_tell": 2}, "mean_difference": -0.07, "mean_absolute_difference_as_percent_of_the_mean_size": 8.5, "mean_absolute_difference_in_changes_between_members_as_percent_of_their_mean_size": 3.1}}}, {"quantity": "shift from the substrate's own line, of a surface atom that the species has changed, in eV", "methods_and_checks": ["Plane-wave PAW DFT in VASP 6.6.1, as the difference of total energies with and without a core hole, corrected on a surface for the hole's periodic images. Each functional takes the same structure, which r²SCAN+rVV10 in our DFT code relaxed, mostly from a learned potential's proposal. Each element's binding energies are tied to one measured line, so the functionals' agreement on their size shows little, and it's their changes between members that test them. The runs have a frozen core, and on our test molecules r²SCAN's 2p shifts of Al, Si, P and S were on average 6 to 7% larger than all-electron PySCF's, by up to 0.6 eV, and some metals' were off by as large a share or more. A small shift whose initial- and final-state parts nearly cancel can be off by a larger one. A member with unlike atoms of an element gives the sort that its note names. Unless the quantity names an element, that atom can be of another element from one member to the next, as the one that binds comes first. Outside metals each face has its own zero, its vacuum level, so a change of binding energy between faces includes that of their potentials, and spectra wouldn't show it as it stands. Members can differ in their site and coverage, and their own records have the known errors."], "members": [{"member": "amorphous SiO₂ with 4.1 Si–CH₃ per nm²", "note": "2p3/2 of surface Si bonded to 2 O and C, and to C of the species; its sort is unchecked against measurements", "r²SCAN": -1.28, "HSE06": -1.27, "PBEsol": -1.17}, {"member": "amorphous SiO₂ with 4.1 F per nm²", "note": "2p3/2 of surface Si bonded to F and 2 O, and to C of the species; its sort is unchecked against measurements", "r²SCAN": -0.64, "HSE06": -0.64, "PBEsol": -0.6}, {"member": "amorphous SiO₂ with 4.1 OH per nm²", "note": "1s of surface O bonded to Si, and to Al of the species; its sort is unchecked against measurements", "r²SCAN": -1.6, "HSE06": -1.61, "PBEsol": -1.55}, {"member": "dried amorphous SiO₂, with strained, exposed Si and 1.4 free OH per nm²", "note": "1s of surface O bonded to Si, and to Al of the species; its sort is unchecked against measurements", "r²SCAN": -1.59, "HSE06": -1.65, "PBEsol": -1.56}], "agreement": {"margin": 0.1, "all methods": {"on_each_member's_sign": {"agree": 4, "disagree": 0}, "on_each_pair's_order": {"agree": 5, "disagree": 0, "too_close_to_tell": 1}}, "HSE06 against r²SCAN": {"on_each_member's_sign": {"agree": 4, "disagree": 0}, "on_each_pair's_order": {"agree": 5, "disagree": 0, "too_close_to_tell": 1}, "mean_difference": -0.015, "mean_absolute_difference_as_percent_of_the_mean_size": 1.6, "mean_absolute_difference_in_changes_between_members_as_percent_of_their_mean_size": 6.9}, "PBEsol against r²SCAN": {"on_each_member's_sign": {"agree": 4, "disagree": 0}, "on_each_pair's_order": {"agree": 5, "disagree": 0, "too_close_to_tell": 1}, "mean_difference": 0.0575, "mean_absolute_difference_as_percent_of_the_mean_size": 4.5, "mean_absolute_difference_in_changes_between_members_as_percent_of_their_mean_size": 7.8}}}]}